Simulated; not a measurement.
{"formula": "BeV2O6", "space_group": "C2/c", "property": "refractive index and optical absorption", "method": {"name": "r²SCAN by independent particles, moved to HSE06's gap, without excitons, local fields, phonons or spin–orbit coupling", "program": "dft", "known_error": "In our tests on 54 crystals with direct gaps over 1.2 eV, it missed the refractive index measured below the gap by 3% on average, while Abbe numbers were about a quarter too high, and absorption near the edge was often only half the measured."}, "notes": ["The onsets share the error of HSE06's gap. In our tests on 35 oxides of early transition metals to which it gave over 4 eV, HSE06's gap was always wider than the measured one, mostly an edge of absorption, by 1.0 eV on average.", "Coordinates of k are in the reciprocal axes of the conventional cell.", "The remaining notes are on the crystal's structure and ground state.", "In our tests on thirteen oxides of pentavalent V, the gap in r²SCAN was from 13% narrower than the measured one to 30% wider, and more often wider."], "values": {"refractive_index_at_long_wavelengths": 1.92, "electronic_permittivity": 3.69, "refractive_index_at_589_nm": 1.99, "refractive_index_at_589_nm_by_polarisation": {"at 4° from c": 1.91, "along b": 1.99, "nearly perpendicular to the bc plane": 2.06}, "birefringence_at_long_wavelengths": 0.135, "birefringence_at_589_nm": 0.146, "abbe_number": 19, "onset_of_direct_absorption_at_1_per_μm_eV": 4.25, "onset_above_band_gap_eV": 0.17, "onset_of_direct_absorption_at_10_per_μm_eV": 4.75, "direct_absorption_at_589_nm_per_μm": 0, "efficiency_of_an_ideal_solar_cell_0.5_μm_thick_by_direct_absorption_percent": 0.0}, "structure": {"cell": {"a": 10.426, "b": 11.14, "c": 5.434, "beta": 120.9}, "sites": [["Be", "4e", 0, 0.2312, 0.25], ["V", "8f", 0.2376, 0.4142, 0.7234], ["O", "8f", 0.096, 0.1451, 0.1639], ["O", "8f", 0.1075, 0.3162, 0.5202], ["O", "8f", 0.2168, 0.4575, 1.0164]], "relaxed_in": "r²SCAN", "starting_structure": "a calculated one from the Alexandria database"}, "ground_state": {"method": "r²SCAN", "program": "dft", "energy_above_hull_meV_per_atom": 6, "magnetic_order": "none"}, "notes_on_the_results": {"notes": ["Every transition is moved up by 1.15 eV, which makes the least direct gap 4.08 eV, as in HSE06. That is also its band gap.", "The transition across r²SCAN's least direct gap, at the zone-boundary point k = (0, 1, 0), is forbidden or nearly so: its Kane energy 2|p|²/m is under 0.01 eV. The first transition at that point whose mean Kane energy is 1 eV or more lies 0.76 eV higher.", "Some polarisation reaches 1 per μm at 4.20 eV, and at 4.38 eV all of them do, a spread of 0.17 eV. The first polarisation lies at 18° from c and the last along b, 90° apart.", "Up to 11 eV, the mean ε₂, smoothed by 0.1 eV, has 5 peaks, of which the lowest in energy and the most prominent are 5.6 at 5.1 eV, 4.9 at 6.3 eV, 3.9 at 8.9 eV and 3.3 at 10.2 eV."]}, "run_times": {"this_property": ["HSE06 single point with band energies (18 atoms, 45 k-points, bands at 6 k-points): 20 s on 16 vCPUs (AMD EPYC).", "r²SCAN single point with independent-particle optics (18 atoms, 75 k-points, 141 bands, k·p interpolation between the k-points): 88 s on 4 vCPUs (Intel Xeon).", "r²SCAN single point with independent-particle optics (18 atoms, 75 k-points, 1 k-point for the optics, 50 empty bands): 31 s on 4 vCPUs (Intel Xeon).", "Together these used 13 vCPU-minutes."]}}